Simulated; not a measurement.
{"formula": "Co2MnSi", "space_group": "P4/mmm", "property": "electric field gradients and quadrupole couplings", "method": {"name": "r²SCAN", "program": "dft", "known_error": "In our tests on 74 crystals, none a known magnet or with a U, 83 quadrupole couplings lay typically 10% from the measured ones, but small ones can be far off, and in four salts with nearly degenerate d orbitals Fe's Mössbauer splittings were mostly 1.6 to 3 times too large."}, "notes": ["The gradients are for atoms at rest. Vzz is the tensor's principal value of largest size. A coupling is the size of eQVzz/h, for the isotope's tabulated quadrupole moment Q (Stone, IAEA, INDC(NDS)-0833, 2021).", "The gradients are those of the magnetic state, whose order, uneven filling of the orbitals or slight distortion can give a site a gradient or an asymmetry that the structure's symmetry forbids. Where it makes a site's atoms differ, the largest is given. An NQR line leaves out the hyperfine field of that order, which would split it.", "The remaining notes are on the crystal's structure and ground state.", "r²SCAN puts the magnetic metals Cr, Fe and Co too low in energy beside many of their compounds, so one that has been made can seem unstable, most of all where that element is among its competing phases.", "r²SCAN can give a metal moments that are too large, or that the real one lacks, and can choose the wrong order."], "caution": "Some of these results are doubtful; see the notes after them.", "values": {"sites": {"Co": {"Vzz_1e21_V_per_m2": 3.17, "asymmetry": 0.84, "Vzz_axis": "along c", "isotope": "59Co", "quadrupole_coupling_size_MHz": 32.2, "highest_NQR_line_MHz": 6.38}, "Mn": {"Vzz_1e21_V_per_m2": -3.87, "asymmetry": 0.0, "isotope": "55Mn", "quadrupole_coupling_size_MHz": 30.9, "highest_NQR_line_MHz": 9.27}, "Si": {"Vzz_1e21_V_per_m2": 2.04, "asymmetry": 0.0}}}, "structure": {"cell": {"a": 3.9, "c": 2.881}, "sites": [["Co", "2e", 0, 0.5, 0.5], ["Mn", "1a", 0, 0, 0], ["Si", "1c", 0.5, 0.5, 0]], "relaxed_in": "r²SCAN", "starting_structure": "a calculated one from the Open Quantum Materials Database"}, "ground_state": {"method": "r²SCAN", "program": "dft", "energy_above_hull_meV_per_atom": 77, "magnetic_order": "ferromagnetic"}, "notes_on_the_results": {"notes": ["By Löwdin's projections, Co's d orbitals hold 7.95 electrons, and dxy + dx²−y² − (dxz + dyz)/2 − dz² is +0.07, with z along the axis of Vzz. These counts move charge from anions to cations, so they compare only between sites with like neighbours, and to about 0.03 electron. A positive imbalance makes Vzz more positive, but uneven p orbitals, which aren't counted, often outweigh it.", "At Mn and Si, a coarser mesh of k-points may change the gradient by up to a quarter, or by 0.04 × 10²¹ V/m² where it is small.", "Where the asymmetry is near 1, Vzz's sign and axis say little.", "The remaining notes are on the crystal's structure and ground state.", "The crystal lies 77 meV per atom above another structure of this formula, one from the Materials Project in space group Fm-3m."]}, "run_times": {"this_property": ["r²SCAN single point with electric field gradients, 2 runs (4 atoms, spin-polarised): 28 s (8,550 k-points) and 70 s (21,600 k-points) on 16 vCPUs (AMD EPYC).", "r²SCAN single point (4 atoms, 4,608 k-points, spin-polarised): 84 s on 4 vCPUs (AMD EPYC).", "Together these used 32 vCPU-minutes."]}}